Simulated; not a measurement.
{"formula": "CuGeON", "space_group": "Pmc2_1", "property": "quasiparticle band gap", "method": {"name": "G₀W₀ from r²SCAN with the DFT code's correction for the incomplete basis, without phonons or spin–orbit coupling, but for the values that name the coupling", "program": "The DFT code, with the basis correction from", "known_error": "In our tests on 40 compounds of Cu, G₀W₀ from r²SCAN with the basis correction and the self-energy's diagonal alone missed 26 measured band gaps by 0.3 eV on average (by 14% in the median) and by 0.8 at worst, and was too wide in 6 and too narrow in 20. It lay from 0.19 eV below to 0.78 eV above the 14 measured optical gaps, which excitons can lower, and differed from them by 7% in the median. Spin–orbit coupling was included in those tests."}, "notes": ["For the gap with spin–orbit coupling, each band edge is moved as the coupling moves it in r²SCAN.", "Excitons absorb light below this gap: by some tens of meV in a covalent semiconductor, by up to several tenths of an eV in an oxide, and by 1 to 4 eV where molecular ions or separate groups, such as NO₂⁻ or VO₄³⁻, hold them.", "Coordinates of k are in the reciprocal axes of the conventional cell."], "values": {"band_gap_eV": 2.54, "gap_type": "indirect", "valence_top_at": "zone-boundary point k = (0.5, 0, 0)", "conduction_bottom_at": "Γ", "least_direct_gap_eV": 2.92, "least_direct_gap_at": "zone-boundary point k = (0.5, 0.5, 0)", "numerical_error_eV": 0.25, "quasiparticle_weight_at_valence_top": 0.72, "quasiparticle_weight_at_conduction_bottom": 0.78, "gap_between_the_same_states_in_r²SCAN_eV": 1.17, "gap_between_the_same_states_with_bare_exchange_eV": 10.5, "band_gap_with_spin_orbit_eV": 2.54, "least_direct_gap_with_spin_orbit_eV": 2.92}, "structure": {"cell": {"a": 3.066, "b": 6.745, "c": 5.1}, "sites": [["Cu", "2a", 0, 0.0112, 0], ["Ge", "2b", 0.5, 0.3512, 0.3187], ["O", "2b", 0.5, 0.4207, 0.6531], ["N", "2a", 0, 0.2054, 0.2626]], "relaxed_in": "r²SCAN", "starting_structure": "a calculated one from the Open Quantum Materials Database"}, "ground_state": {"method": "r²SCAN", "program": "dft", "energy_above_hull_meV_per_atom": 102, "band_gap_eV": 1.17, "magnetic_order": "none"}, "notes_on_the_results": {"notes": ["On 160 k-points, with the screening and the empty bands cut off at 100 eV, G₀W₀'s gap is an unconverged 2.29 eV between the final edge states. Extrapolating the mesh, from 72 and 160 points, changes that by −0.01 eV. The DFT code's own correction for the incomplete basis, taken from two further runs on that finer mesh, one without it and one with it and with the program's own choice of bands and screening cutoff, changes it by +0.26 eV. The numerical error is about ±0.25 eV, mostly from the basis. The basis's share of that error isn't measured for this crystal, but is taken as 40% of the correction, and at least 0.25 eV.", "G₀W₀ more than doubles r²SCAN's gap, so it depends more than usual on that start. In our tests on 14 such crystals (with an extrapolated basis), a start from HSE06 gave 0.1 to 1.3 eV more, with a median of 0.45.", "The compact d levels of Cu converge very slowly with the basis in GW, so where they form a band edge, the gap rests on the DFT code's correction for that basis, and may be off by a few tenths of an eV.", "Spin–orbit coupling changes r²SCAN's gap by under 0.02 eV.", "As is usual, this G₀W₀ takes only the self-energy's diagonal, and linearises the quasiparticle equation. The weights Z are from the runs without the basis correction.", "The DFT code gives the quasiparticle levels and their correction for the basis, and our own scripts extrapolate them in k-points and interpolate them onto a denser mesh of k-points."]}, "run_times": {"this_property": ["G₀W₀@r²SCAN quasiparticle energies with their ground state (8 atoms, 72 k-points, 283 bands, 100 eV screening cutoff): 24 s on 4 vCPUs (AMD EPYC).", "G₀W₀@r²SCAN quasiparticle energies with their ground state (8 atoms, 160 k-points, 283 bands, 100 eV screening cutoff): 23 s on 16 vCPUs (AMD EPYC).", "r²SCAN single point with band energies, 2 runs (8 atoms, 96 k-points): 7 s (bands at 1 k-point) and 12 s (bands at 52 k-points) on 4 vCPUs (AMD EPYC).", "G₀W₀@r²SCAN quasiparticle energies without the basis correction, with their ground state (8 atoms, 160 k-points, 283 bands, 100 eV screening cutoff): 89 s on 4 vCPUs (Intel Xeon).", "G₀W₀@r²SCAN quasiparticle energies with the basis correction, with their ground state (8 atoms, 160 k-points, 201 bands, 100 eV screening cutoff): 2.0 min on 4 vCPUs (Intel Xeon).", "r²SCAN+SOC single point with band energies (8 atoms, 96 k-points, with a search for the band edges over many further k-points): 9 s on 16 vCPUs (AMD EPYC).", "Together these used 25 vCPU-minutes."]}}